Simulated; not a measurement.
{"step": "CoO(EtCp)* → Co(EtCp)* + O*", "abbreviations": {"EtCp": "ethylcyclopentadienyl, C7H9"}, "face": "Co(0001)", "about": "Part of a network of reactions for the thermal atomic layer deposition of Co on itself. The slab was cut from the crystal at rev-vdW-DF2's lattice (a = 2.478, c = 4.003 Å), and is 6.0 Å thick, with its lowest 50% of atoms held. It's a magnet in rev-vdW-DF2, with up to 1.7 μB on an atom, and the learned potentials that proposed its structures take no spin. In rev-vdW-DF2's tests of this slab with Cl, CO and an adatom, a finer k-mesh than the energies' moved an energy of adsorption by up to 0.02 eV (1.2%), a wider cell (where the site was the same) by 0.01 eV (0.7%), and more held layers by 0.02 eV (0.9%), where the percentages are of those energies' mean size. r²SCAN+rVV10 makes the clean slab a stronger magnet than rev-vdW-DF2 does (1.80 μB an atom against 1.67), and can stand apart on it: counted from CH₄ and H₂, it puts a C atom 0.67 eV higher, against at most 0.13 on the pure metals without spin.", "method": "Plane-wave PAW DFT in our DFT code. rev-vdW-DF2 made the structures and vibrations, from starts that learned potentials proposed, and r²SCAN+rVV10, optB88-vdW and RPBE are single points on those structures. optB88-vdW is close kin to rev-vdW-DF2, so their agreement shows little, and RPBE has no dispersion, so it binds large fragments too weakly. A star marks what is adsorbed. Each fragment is alone in its cell on a clean face, where a film that grows is crowded and rough. Energies are electronic, with no zero-point energy unless they say so. The slab is Co64, with its lowest 32 atoms held, in a cell of 0.85 nm² by 25 Å, with a dipole correction. Its k-mesh is 2×2 shifted for structures and 3×3 shifted for energies, which are extrapolated from a Gaussian smearing of 0.2 eV. Each energy had a search for lower electronic states. rev-vdW-DF2's also tested for a magnet, and the other methods have spin only where it found one. Wavenumbers are with the slab held still, so by the reduced mass the stretch of a bond to one of its atoms is too low, by up to about half where that atom is much the lighter. Reactants and products are each at their lowest found, and apart, from runs that aren't among those timed here. Atoms count as bonded within 1.22 times the sum of their covalent radii plus 0.1 Å, and hollows of different stacking aren't told apart.", "search": "The learned potential PET-MAD began 18 scans and 40 guesses with the bonds half made, and refined the lowest, which it also tried at 24 other places. Another learned potential climbed from 32 copies of the lowest tops. DFT tried 4 of the lowest paths, and a lower one may exist. Moves between sites and conformers are taken to be faster than the step. One calculator jumped between all these structures, which is the likely cause of any warning on its trajectory's energy.", "known_errors": ["Against 15 barriers of small molecules on Ru, Rh, Ir and NiAl, derived from measurements (three are those of functionals that match molecular beams, one of them RPBE), the mean absolute error was 0.41 eV (46% of the mean size) in rev-vdW-DF2, 0.50 (55%) in r²SCAN+rVV10, 0.35 (39%) in optB88-vdW and 0.16 (18%) in RPBE. On average rev-vdW-DF2 put the 7 from the gas 0.56 eV (77%) too low, the 5 splittings on the surface 0.29 eV (31%) too low and the 3 recombinations 0.28 eV (22%) too high. In rev-vdW-DF2, 29 differences between them of over 0.2 eV (0.87 on average) were 58% off, and 86% had the right sign. So rev-vdW-DF2 missed our pass mark (0.2 eV and 25%, with differences under 50% off and 85% right in sign). RPBE met it. Trends between faces are barely tested. No measured case had a halogen, a precursor or a large ligand, or was on Mo or a silicide.", "In all 26 whole reactions that were checked against tabulated enthalpies (of metal halides, carbonyls and RuO₄), all four methods put the way from the gaseous precursor to the film too far uphill, by a mean 1.6 to 1.9 eV a molecule (47% to 57% of the mean size). Their spread doesn't show this error, and how it's shared among the steps is unknown.", "A random 162 steps were searched again on PET-MAD alone, about three times as hard and from another seed. In rev-vdW-DF2 its top was over 0.1 eV lower (about 14% of a typical barrier) in 24, and that much higher in 11. Only 10 of the lower ones were converged saddles that lead to the products, and those were at most 0.5 eV lower.", "As a test of the program alone, VASP made r²SCAN+rVV10 single points on the same structures for 1099 steps of smaller fragments without spin. Its barriers differed from our DFT code's by a mean 0.004 eV (0.6% of their mean size), and by at most 0.03."], "outcome": "The top is a saddle that was converged on DFT's forces, with a negative curvature along its mode. DFT relaxations from its two sides gave the structures before and after it. Those could stop at 0.05 eV/Å, so either may be a shelf and no true minimum.", "top_above_the_reactants_eV": {"rev-vdW-DF2": 0.47, "r²SCAN+rVV10": 0.62, "optB88-vdW": 0.46, "RPBE": 0.49, "range": "0.16 eV, 31% of their mean size (0.16 eV without RPBE)"}, "reaction_energy_eV": {"rev-vdW-DF2": 0.08, "r²SCAN+rVV10": 0.12, "optB88-vdW": 0.06, "RPBE": 0.04, "range": "0.08 eV, of values near zero (0.06 eV without RPBE)", "signs": "agree"}, "rates": {"about": "By transition-state theory, at kT/h over the highest in free energy of the top and the two sides, with no tunnelling, diffusion or count of equivalent paths. Where two fragments meet, a constant is per site, and is to be multiplied by both coverages. The adsorbate's atoms vibrate harmonically on a rigid slab, with imaginary modes and those under 50 cm⁻¹ raised to that, which understates the entropy of what is loosely bound.", "°C": [200, 300, 400], "forward": {"rev-vdW-DF2_zero_point_change_to_the_top_eV": -0.04, "rev-vdW-DF2_prefactor_over_the_top_at_300_°C_per_s": "7.0e+12", "log10_rate_constant_per_s": {"rev-vdW-DF2": [8.1, 9.0, 9.6], "r²SCAN+rVV10": [6.6, 7.7, 8.5], "optB88-vdW": [8.3, 9.1, 9.7], "RPBE": [7.9, 8.8, 9.5], "range": [1.7, 1.4, 1.2], "range_without_RPBE": [1.7, 1.4, 1.2]}}, "backward": {"rev-vdW-DF2_zero_point_change_to_the_top_eV": -0.01, "rev-vdW-DF2_prefactor_over_the_top_at_300_°C_per_s": "2.8e+12", "log10_rate_constant_per_s": {"rev-vdW-DF2": [8.3, 9.0, 9.6], "r²SCAN+rVV10": [7.2, 8.2, 8.8], "optB88-vdW": [8.3, 9.0, 9.6], "RPBE": [7.7, 8.5, 9.1], "range": [1.1, 0.8, 0.8], "range_without_RPBE": [1.1, 0.8, 0.8]}}}, "in_rev-vdW-DF2": {"apart": {"CoO(EtCp)*": "Co to 3 Co; O to 3 Co", "Co(EtCp)*": "Co to 3 Co", "O*": "O to 3 Co"}, "along_the_path": {"before": {"eV_against_the_top_on_the_structures_mesh": -0.48, "parting_Co1–O18_Å": 1.82, "bonded": "Co to 3 Co; O to 3 Co"}, "top": {"eV_against_the_top_on_the_structures_mesh": 0.0, "parting_Co1–O18_Å": 2.47, "bonded": "Co to 3 Co; O to 3 Co"}, "after": {"eV_against_the_top_on_the_structures_mesh": -0.28, "parting_Co1–O18_Å": 3.39, "bonded": "Co to 4 Co; O to 3 Co"}}, "at_the_top": {"bonds_to_the_slab_Å": {"Co1–Co(s)": [2.25, 2.38, 2.42], "O18–Co(s)": [1.85, 1.88, 1.88]}, "own_bonds_Å": {"C2–C6": 1.53, "Co1–C9": 2.09, "C6–C9": 1.5, "Co1–C10": 2.04, "C9–C10": 1.44, "Co1–C12": 2.06, "C10–C12": 1.44, "Co1–C14": 2.09, "C12–C14": 1.43, "Co1–C16": 2.09, "C9–C16": 1.43, "C14–C16": 1.43}, "bader_charge_e": -0.68, "bader_charges_e": {"Co1": 0.4, "C2": 0.02, "C6": 0.07, "C9": -0.07, "C10": -0.11, "C12": -0.1, "C14": -0.09, "C16": -0.1, "O18": -0.95}, "work_function_eV": {"clean": 5.21, "with_it": 4.22}, "d_band_centre_of_the_bonded_atoms_when_clean_eV": -1.39, "moment_of_the_cell_μB": {"clean": 106.89, "with_it": 106.02}, "largest_move_of_a_slab_atom_Å": 0.12, "wavenumbers_cm-1": "129i 47 54 64 89 99 140 168 224 258 288 321 338 360 365 424 462 543 560 615 756 788 800 813 845 871 884 971 1004 1031 1040 1047 1054 1184 1216 1244 1292 1333 1351 1361 1379 1410 1433 1445 1457 2898 2912 2927 2982 3008 3112 3131 3138 3149", "structure_Å": "Co1 0.00 0.00 1.83; C2 3.40 -0.42 3.65; H3 4.36 -0.95 3.75; H4 3.40 0.11 2.68; H5 3.34 0.33 4.45; C6 2.24 -1.41 3.72; H7 2.25 -1.93 4.70; H8 2.37 -2.20 2.97; C9 0.88 -0.80 3.55; C10 -0.31 -1.52 3.17; H11 -0.36 -2.58 2.92; C12 -1.42 -0.60 3.19; H13 -2.45 -0.85 2.95; C14 -0.92 0.68 3.58; H15 -1.50 1.60 3.64; C16 0.49 0.55 3.79; H17 1.16 1.38 4.02; O18 0.96 2.19 1.22; Co(s) -1.49 -0.64 0.03; Co(s) 1.07 -0.72 -0.01; Co(s) -0.32 1.54 0.05; Co(s) 2.28 1.46 0.10; Co(s) 1.01 3.69 0.08"}}, "doubts": ["Some of these results are doubtful; see the notes after them."], "notes_on_the_results": {"doubts": ["The top changes the cell's moment by -0.9 μB in rev-vdW-DF2, but by +2.3 in r²SCAN+rVV10, so their magnetic states may differ."]}, "run_times": ["a search for a fragment's poses with the learned potential PET-MAD (82 atoms): 581 s on 16 vCPUs (AMD EPYC).", "a search for a step's saddles with the learned potential PET-MAD (82 atoms): 735 s on 16 vCPUs (Intel Xeon).", "rev-vdW-DF2 search for a saddle and its ends in our DFT code, with the learned potential PET-MAD choosing the steps, 2 runs (82 atoms): 2,064 to 2,670 s each on 16 vCPUs (AMD EPYC, Intel Xeon).", "rev-vdW-DF2 relaxation of a slab in our DFT code (64 atoms): 82 s on 16 vCPUs (Intel Xeon).", "rev-vdW-DF2 single point on a slab in our DFT code, with a search for lower electronic states, 3 runs (64 to 82 atoms): 125 to 431 s each on 16 vCPUs (AMD EPYC, Intel Xeon).", "r²SCAN+rVV10 single point on a slab in our DFT code, with a search for lower electronic states, 2 runs (64 to 82 atoms): 301 to 1,239 s each on 16 vCPUs (AMD EPYC, Intel Xeon).", "optB88-vdW single point on a slab in our DFT code, with a search for lower electronic states, 2 runs (64 to 82 atoms): 136 to 330 s each on 16 vCPUs (AMD EPYC).", "RPBE single point on a slab in our DFT code, with a search for lower electronic states, 2 runs (64 to 82 atoms): 103 to 276 s each on 16 vCPUs (AMD EPYC).", "searches for saddles and their ends with a learned potential, and not DFT (82 atoms): 23 s on one shared H100.", "rev-vdW-DF2 force constants of an adsorbate by finite differences in our DFT code, 3 runs (82 atoms): 1,000 to 2,847 s each on 16 vCPUs (AMD EPYC, Intel Xeon)."]}